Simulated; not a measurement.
{"formula": "MgSiO3", "space_group": "C2/c", "property": "thermal expansion", "method": {"name": "the quasi-harmonic approximation to first order (Grüneisen's relation), by finite displacements in r²SCAN", "program": "The DFT code for the forces and stresses, with our own scripts for the phonons and their sums", "known_error": "In our test of r²SCAN on 31 insulators without moments, mostly simple and all bonded in three dimensions, the mean coefficient near 300 K was typically 9% from the measured one, and nine in ten were within 20%, while the seven whose axes were compared, all uniaxial, were typically 1 × 10⁻⁶/K off along an axis and 4 at worst, which a crystal that expands more may exceed."}, "notes": ["The phonons are frozen waves at 2 special wavevectors, in supercells of up to 40 atoms, with the crystal pulled and pushed by up to 0.8%.", "The modes and the stiffness are kept as at 0 K, so above 300 K a real crystal's coefficient usually rises further than these do.", "The full quasi-harmonic approximation, which lets the crystal soften as it swells, tends to overshoot in insulators. Here the full approximation takes each frequency as a straight line in the strain. In our test on seven cubic crystals, a fifth to a third of its rise over the first-order value came from that simplification.", "The listed modes are at the volume of 0 K, and their Grüneisen parameters are for pressure from all sides. A single mode's is less sure than a group's, above all at a low frequency.", "Left out are defects, melting and other changes of phase, and any anharmonicity beyond the modes' shift with strain.", "A mean coefficient is over the directions, and at one temperature unless a range is named. The bulk moduli are Reuss's bound. Those at 0 and 300 K are the static lattice's at those temperatures' volumes, so they have only the softening that comes from swelling. The modes are grouped by frequency, and their Grüneisen parameters are weighted by heat capacity. Those, the thermal pressures and any compliances are at the volume of 0 K with zero-point motion, and the mean coefficient is the thermal pressure over three times the modulus there.", "Wavevectors q are in the reciprocal axes of the conventional cell.", "The remaining notes are on the crystal's structure and ground state.", "A real form can lie above another if it is made at high pressure or temperature. DFT can also misrank two forms, as r²SCAN puts rutile above anatase, and hcp Co above bcc.", "The gap in r²SCAN is typically 20 to 30% too narrow, by our tests."], "structure": {"cell": {"a": 9.39, "b": 8.818, "c": 4.993, "beta": 102.45}, "sites": [["Mg", "4e", 0, 0.0958, 0.25], ["Mg", "4e", 0, 0.7286, 0.25], ["Si", "8f", 0.2017, 0.4095, 0.2853], ["O", "8f", 0.1211, 0.2656, 0.1322], ["O", "8f", 0.1218, 0.0916, 0.6408], ["O", "8f", 0.1469, 0.4419, 0.5785]], "relaxed_in": "r²SCAN", "starting_structure": "a calculated one from the Materials Project"}, "values": {"mean_linear_expansion_at_300_K_1e-6_per_K": 9.8, "expansion_by_axis_at_300_K_1e-6_per_K": {"a": 12.1, "b": 12.4, "c": 9.2}, "principal_expansions_at_300_K_1e-6_per_K": [-1.6, 12.4, 18.6], "mean_linear_expansion_by_temperature_1e-6_per_K": {"100 K": 4.0, "200 K": 8.0, "300 K": 9.8, "400 K": 10.7, "500 K": 11.3, "700 K": 11.9, "1000 K": 12.2, "1300 K": 12.4}, "mean_linear_expansion_from_300_to_1000_K_1e-6_per_K": 11.6, "fully_quasi_harmonic_expansion_at_300_K_1e-6_per_K": 10.9, "mean_gruneisen_parameter_at_300_K": 1.15, "mean_frequency_by_third_of_the_modes_cm-1": {"lowest": 234, "middle": 426, "highest": 830}, "gruneisen_parameter_by_third_of_the_modes": {"lowest": 1.7, "middle": 0.8, "highest": 0.4}, "part_of_mean_expansion_by_third_of_the_modes_1e-6_per_K": {"lowest": 6.6, "middle": 2.6, "highest": 0.6}, "thermal_pressure_at_300_K_MPa_per_K": 3.0, "zero_point_swelling_percent_of_volume": 0.95, "volume_at_300_K_Å3_per_atom": 10.24, "density_at_300_K_g_per_cm3": 3.26, "static_bulk_modulus_GPa": 111, "bulk_modulus_at_0_K_GPa": 103, "bulk_modulus_at_300_K_GPa": 96, "heat_capacity_at_constant_pressure_at_300_K_J_per_K_mol_atoms": 16.3, "specific_heat_at_300_K_J_per_g_K": 0.811, "calculated_wavevectors": [{"at": "q = (1/2, 1/2, 0)", "percent_of_zone": 50.0, "modes_as_cm-1_and_gruneisen_parameter": [[102, 5.0], [117, 2.0], [121, 1.8], [139, 0.8], [173, 2.79], [205, 1.03], [205, 4.76], [205, 1.48], [223, 1.41], [224, 1.66], [242, 1.27], [243, 1.33], [255, 1.38], [271, 1.36], [283, 1.24], [288, 1.32], [301, 1.24], [306, 1.01], [332, 1.58], [340, 1.02], [343, 1.89], [345, 0.84], [353, 1.08], [361, 1.19], [366, 1.0], [378, 1.01], [395, 0.55], [408, 0.33], [412, 0.7], [414, 0.97], [434, 0.82], [445, 0.4], [457, 0.74], [458, 0.46], [479, 0.48], [486, 0.53], [491, 0.62], [511, 0.61], [526, 0.5], [527, 0.29], [537, 0.63], [552, 0.26], [582, 0.48], [595, 0.47], [653, 0.63], [677, 0.59], [741, 0.47], [749, 0.29], [840, -0.1], [842, -0.08], [887, 0.68], [894, 0.64], [910, 0.0], [920, -0.04], [960, 0.62], [985, 0.53], [1023, 0.65], [1034, 0.62], [1054, 0.6], [1129, 0.55]]}, {"at": "q = (1/2, 1/2, 1/2)", "percent_of_zone": 50.0, "modes_as_cm-1_and_gruneisen_parameter": [[150, 3.6], [166, 3.3], [177, 3.16], [183, 2.16], [191, 1.63], [200, 1.73], [211, 1.2], [222, 1.37], [222, 1.01], [233, 0.31], [248, 1.29], [250, 0.85], [254, 1.2], [271, 1.17], [286, 1.39], [297, 0.91], [299, 1.15], [305, 1.05], [315, 1.0], [319, 1.41], [322, 0.88], [323, 1.1], [343, 1.84], [352, 1.72], [357, 0.93], [377, 0.74], [381, 0.77], [386, 1.04], [401, 0.93], [417, 0.51], [422, 0.44], [434, 0.72], [458, 0.53], [461, 0.75], [470, 0.85], [476, 0.43], [501, 0.83], [505, 0.39], [517, 0.47], [533, 0.34], [547, 0.38], [560, 0.37], [570, 0.33], [587, 0.53], [699, 0.47], [702, 0.56], [719, 0.53], [719, 0.58], [874, 0.34], [880, 0.31], [896, -0.1], [900, 0.35], [931, 0.34], [947, 0.41], [950, 0.42], [956, 0.16], [1029, 0.64], [1035, 0.62], [1068, 0.63], [1068, 0.59]]}]}, "measured": ["Measured on MgSiO3 (Pbca): Grüneisen parameter 1.05 (single crystal, 295 K).", "Measured on MgSiO3 (orthorhombic): Grüneisen parameter 0.926 (298 K, from measured expansion, bulk modulus and heat capacity).", "Measured on MgSiO3 (enstatite, Pbca): Grüneisen parameter 1.23 (300 K).", "Measured: bulk modulus 106.9 GPa (high-pressure clinoenstatite, 300 K, isothermal, uncertainty 26 GPa).", "Measured on MgSiO3 (phase not stated): density 3.18 g/cm³ (given as specific gravity).", "Measured on MgSiO3 (enstatite, Pbca): density 3.19 g/cm³ (initial density before shock).", "Measured on MgSiO3 (phase not stated): density 3.19 g/cm³ (monoclinic).", "Measured on MgSiO3 (phase not stated): heat capacity 82 J/(mol K) (298 K).", "Measured on MgSiO3 (orthorhombic enstatite, Pbca): heat capacity 82.1 J/(mol K), or 16.4 J/(K·mol of atoms) (300 K).", "Measured on MgSiO3 (phase not stated): heat capacity 19.586 cal/(mol K), or 16.39 J/(K·mol of atoms) (298 K).", "Measured on MgSiO3 (steatite): linear thermal expansion coefficient 10.83 10⁻⁶/K (298 to 1773 K).", "Measured on MgSiO3 (phase not stated): linear thermal expansion coefficient 12 10⁻⁶/K.", "Measured on MgSiO3 (Pbca): linear thermal expansion coefficient 13 10⁻⁶/K (along c, 293 to 1094 K, powder X-ray diffraction).", "Measured on MgSiO3 (phase not stated): linear thermal expansion coefficient 10.8 10⁻⁶/K (298 to 1273 K).", "Measured on MgSiO3 (clinoenstatite): linear thermal expansion coefficient 8.2 10⁻⁶/K (mean coefficient).", "Measured on MgSiO3 (phase not stated): linear thermal expansion coefficient 7.8 10⁻⁶/K (ceramic).", "Measured on MgSiO3 (orthoenstatite, Pbca): linear thermal expansion coefficient 12 10⁻⁶/K (mean up to 1000 C, approximate).", "Measured on MgSiO3 (Pbca): volume 10.40 Å³/atom (diffraction).", "Measured on MgSiO3 (Pbca): volume 10.41 Å³/atom (diffraction).", "Measured on MgSiO3 (Pbca): volume 10.42 Å³/atom (diffraction)."], "ground_state": {"method": "r²SCAN", "program": "dft", "energy_above_hull_meV_per_atom": 9, "magnetic_order": "none"}, "notes_on_the_results": {"notes": ["As a check, a set that samples the zone more coarsely (one special wavevector, in a supercell of 40 atoms) gives a mean coefficient of 9.1 × 10⁻⁶/K and a mean Grüneisen parameter of 1.07, both at 300 K. In one direction the two sets' coefficients differ by up to 1.6 × 10⁻⁶/K. Both sets were chosen by the learned potentials PET-OMAD and PET-MAD, which give 12.1 and 10.6 × 10⁻⁶/K for the mean coefficient at 300 K, on structures that the potentials relaxed and DFT didn't.", "In the coarser set of wavevectors, the Grüneisen parameters of the groups of modes differ by up to 0.26, and their mean frequencies by up to 2%.", "Modes with a negative Grüneisen parameter cancel under 1% of what the rest adds to the mean coefficient. In the coarser set that share is 0%.", "In so low a symmetry the expansion's principal directions needn't be the cell's axes. That of the lowest coefficient lies at 55° to a, 90° to b and 47° to c, and that of the highest at 35° to a, 90° to b and 43° to c. At the rate that holds at 300 K, β changes by +1.12° for each 1000 K.", "In DFT the crystal has no imaginary mode at the wavevectors that were calculated for these numbers, near the volume that zero-point motion gives it. It is stable throughout the zone in the learned potentials PET-OMAD, PET-MAD and PET-OMat, on structures that the potentials relaxed and DFT didn't.", "A separate calculation of its harmonic spectrum, by frozen waves, found no imaginary mode at its own wavevectors.", "The remaining notes are on the crystal's structure and ground state.", "The crystal lies 9 meV per atom above another structure of this formula, a measured one (COD 1548551) in space group P2_1/c."]}, "run_times": {"this_property": ["The learned potential PET-OMAD, relaxation, and quasi-harmonic phonons in supercells (20-atom unit cell): 3.2 min on 16 vCPUs (AMD EPYC).", "The learned potential PET-MAD, relaxation, and quasi-harmonic phonons in supercells (20-atom unit cell): 1.8 min on 16 vCPUs (Intel Xeon).", "The learned potential PET-OMat, relaxation, and quasi-harmonic phonons in supercells (20-atom unit cell): 2.6 min on 16 vCPUs (AMD EPYC).", "r²SCAN single point, 60 runs (20 atoms, 120 k-points): 8 to 43 s each on 4 vCPUs, summing to 17 min.", "r²SCAN single point, 600 runs (40 atoms, 24 k-points): 6 to 37 s each on 16 vCPUs, summing to 2.3 h.", "Together these used 41 vCPU-hours."]}}